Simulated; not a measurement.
{"formula": "CaMg4S5", "space_group": "C2/m", "property": "electric field gradients and quadrupole couplings", "method": {"name": "r²SCAN", "program": "dft", "known_error": "In our tests on 74 crystals, 83 quadrupole couplings of various elements lay typically 10% from the measured ones, and within 25% four times in five, though small ones can be far off."}, "notes": ["The gradients are for atoms at rest. Vzz is the tensor's principal value of largest size. A coupling is the size of eQVzz/h, for the isotope's tabulated quadrupole moment Q (Stone, IAEA, INDC(NDS)-0833, 2021). A site's number counts its element's sites in the structure's order.", "The remaining notes are on the crystal's structure and ground state.", "The gap in r²SCAN is typically 20 to 30% too narrow, by our tests."], "values": {"sites": {"Ca": {"Vzz_1e21_V_per_m2": 0.46, "asymmetry": 0.49, "isotope": "43Ca", "quadrupole_coupling_size_MHz": 0.453, "highest_NQR_line_MHz": 0.095}, "Mg1": {"Vzz_1e21_V_per_m2": 0.45, "asymmetry": 0.27, "Vzz_axis": "towards a neighbouring S", "isotope": "25Mg", "quadrupole_coupling_size_MHz": 2.18, "highest_NQR_line_MHz": 0.645}, "Mg2": {"Vzz_1e21_V_per_m2": -0.39, "asymmetry": 0.13, "Vzz_axis": "towards a neighbouring S", "isotope": "25Mg", "quadrupole_coupling_size_MHz": 1.88, "highest_NQR_line_MHz": 0.562}, "S1": {"Vzz_1e21_V_per_m2": -0.43, "asymmetry": 0.76, "isotope": "33S", "quadrupole_coupling_size_MHz": 0.717, "highest_NQR_line_MHz": 0.391}, "S2": {"Vzz_1e21_V_per_m2": -1.9, "asymmetry": 0.41, "isotope": "33S", "quadrupole_coupling_size_MHz": 3.19, "highest_NQR_line_MHz": 1.64}, "S3": {"Vzz_1e21_V_per_m2": 2.07, "asymmetry": 0.15, "isotope": "33S", "quadrupole_coupling_size_MHz": 3.47, "highest_NQR_line_MHz": 1.74}}}, "structure": {"cell": {"a": 12.441, "b": 3.749, "c": 9.207, "beta": 119.47}, "sites": [["Ca", "2a", 0, 0, 0], ["Mg", "4i", 0.1991, 0, 0.7941], ["Mg", "4i", 0.4014, 0, 0.5979], ["S", "2c", 0, 0, 0.5], ["S", "4i", 0.2058, 0, 0.3109], ["S", "4i", 0.3936, 0, 0.1095]], "relaxed_in": "r²SCAN", "starting_structure": "a calculated one from the Alexandria database"}, "ground_state": {"method": "r²SCAN", "program": "dft", "energy_above_hull_meV_per_atom": 24, "magnetic_order": "none"}, "run_times": {"this_property": ["r²SCAN single point with electric field gradients (10 atoms, 216 k-points): 13 s on 4 vCPUs (AMD EPYC)."]}}